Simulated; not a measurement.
{"formula": "Ba2Rh4Sn3Bi", "space_group": "P-4m2", "property": "Bader charges", "method": {"name": "r²SCAN, with Bader's analysis of the density", "program": "our DFT code", "known_error": "In our tests on over 100 crystals, our DFT code's and VASP's mean charges of an element differed by 0.01 e in the median, and by about 0.3 e at most, in perchlorates, where our DFT code's match a calculation with all the electrons."}, "notes": ["Sites are numbered by element in the order of the structure's list, and are given only where an element's atoms differ by 0.05 e or more.", "A Bader charge is not an oxidation state: in a salt it's usually smaller, and in an alloy it also counts how the atoms share the space.", "Our own script averages the atoms' charges, and gives any maximum of the density on a bond between two like atoms of a non-metal or metalloid to those atoms.", "Electrons between the atoms, as in an electride, count as an atom's unless the density has a maximum there.", "The values leave out spin–orbit coupling."], "caution": "The crystal's structure or ground state is in some doubt; see the notes after the results.", "structure": {"cell": {"a": 4.721, "c": 10.674}, "sites": [["Ba", "2g", 0, 0.5, 0.2427], ["Rh", "1a", 0, 0, 0], ["Rh", "1b", 0.5, 0.5, 0], ["Rh", "2g", 0, 0.5, 0.6295], ["Sn", "1c", 0.5, 0.5, 0.5], ["Sn", "2g", 0, 0.5, 0.882], ["Bi", "1d", 0, 0, 0.5]], "relaxed_in": "r²SCAN", "starting_structure": "a calculated one from the Alexandria database"}, "values": {"mean_charges_e": {"Ba": 1.28, "Rh": -0.83, "Sn": 0.24, "Bi": 0.07}, "charges_of_unlike_sites_e": {"Rh1": -0.75, "Rh2": -0.75, "Rh3": -0.92}, "mean_basin_volumes_Å3": {"Ba": 25.3, "Rh": 23.4, "Sn": 22.7, "Bi": 25.4}}, "ground_state": {"method": "r²SCAN", "program": "our DFT code", "energy_above_hull_meV_per_atom": 76, "magnetic_order": "ferromagnetic", "kind_of_order_is_decided_in_this_method": false}, "notes_on_the_results": {"notes": ["The remaining notes are on the crystal's structure and ground state.", "The magnetic order is undecided, since the lowest states are too close to rank with confidence. DFT often gives a metal weak moments that the real one lacks, so this one's may not be real."]}, "run_times": {"this_property": ["Our DFT code, r²SCAN single point with Bader charges (10 atoms, 512 k-points, spin-polarised): 55 s on 16 vCPUs (AMD EPYC)."]}}